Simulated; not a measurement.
{"formula": "Tl2HCl3", "space_group": "P-1", "property": "Bader charges", "method": {"name": "r²SCAN+rVV10, with Bader's analysis of the density", "program": "our DFT code", "known_error": "In our tests on over 100 crystals, our DFT code's and VASP's mean charges of an element differed by 0.01 e in the median, and by about 0.3 e at most, in perchlorates, where our DFT code's match a calculation with all the electrons."}, "notes": ["Sites are numbered by element in the order of the structure's list, and are given only where an element's atoms differ by 0.05 e or more.", "A Bader charge is not an oxidation state: in a salt it's usually smaller, and in an alloy it also counts how the atoms share the space.", "Our own script averages the atoms' charges, and gives any maximum of the density on a bond between two like atoms of a non-metal or metalloid to those atoms.", "The values leave out spin–orbit coupling.", "The remaining notes are on the crystal's structure and ground state.", "Without spin–orbit coupling, the gap in r²SCAN+rVV10 of a halide of Tl or Pb is typically about 10% too narrow.", "With spin–orbit coupling a gap in r²SCAN+rVV10 is usually too narrow, so it needn't be nearer the real one than the gap without."], "caution": "The crystal's structure or ground state is in some doubt; see the notes after the results.", "values": {"mean_charges_e": {"Tl": 0.75, "H": 0.4, "Cl": -0.63}, "charges_of_unlike_sites_e": {"Cl1": -0.67, "Cl2": -0.71, "Cl3": -0.52}, "mean_basin_volumes_Å3": {"Tl": 31.0, "H": 2.7, "Cl": 31.3}}, "structure": {"cell": {"a": 5.271, "b": 6.517, "c": 10.647, "alpha": 93, "beta": 113.85, "gamma": 86.91}, "sites": [["Tl", "2i", 0.1293, 0.2741, 0.3976], ["Tl", "2i", 0.1913, 0.271, 0.936], ["H", "2i", 0.3669, 0.6583, 0.3218], ["Cl", "2i", 0.195, 0.8056, 0.4098], ["Cl", "2i", 0.1787, 0.8109, 0.9056], ["Cl", "2i", 0.5058, 0.4754, 0.7448]], "relaxed_in": "r²SCAN+rVV10", "starting_structure": "a calculated one from the Alexandria database"}, "ground_state": {"method": "r²SCAN+rVV10", "program": "our DFT code", "energy_above_hull_meV_per_atom": 40, "magnetic_order": "none"}, "notes_on_the_results": {"notes": ["The basins leave out 5% of the cell, where the density is under 0.001 electrons per bohr³.", "The remaining notes are on the crystal's structure and ground state.", "The crystal's relaxation moved far from the starting structure."]}, "run_times": {"this_property": ["Our DFT code, r²SCAN+rVV10 single point with Bader charges (12 atoms, 112 k-points): 12 s on 16 vCPUs (Intel Xeon)."]}}